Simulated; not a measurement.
{"formula": "Ba2Cd2Sb3", "space_group": "C2/m", "property": "Bader charges", "method": {"name": "r²SCAN+rVV10, with Bader's analysis of the density", "program": "our DFT code", "known_error": "In our tests on over 100 crystals, our DFT code's and VASP's mean charges of an element differed by 0.01 e in the median, and by about 0.3 e at most, in perchlorates, where our DFT code's match a calculation with all the electrons."}, "notes": ["Sites are numbered by element in the order of the structure's list, and are given only where an element's atoms differ by 0.05 e or more.", "A Bader charge is not an oxidation state: in a salt it's usually smaller, and in an alloy it also counts how the atoms share the space.", "Our own script averages the atoms' charges, and gives any maximum of the density on a bond between two like atoms of a non-metal or metalloid to those atoms.", "The values leave out spin–orbit coupling."], "caution": "The crystal's structure or ground state is in some doubt; see the notes after the results.", "values": {"mean_charges_e": {"Ba": 1.3, "Cd": 0.25, "Sb": -1.04}, "charges_of_unlike_sites_e": {"Cd1": 0.29, "Cd2": 0.22, "Sb1": -1.01, "Sb2": -1.08, "Sb3": -1.03}, "mean_basin_volumes_Å3": {"Ba": 29.0, "Cd": 25.0, "Sb": 42.8}}, "structure": {"cell": {"a": 18.131, "b": 4.846, "c": 13.45, "beta": 126.84}, "sites": [["Ba", "4i", 0.1018, 0, 0.4439], ["Ba", "4i", 0.2359, 0, 0.8372], ["Cd", "4i", 0.0908, 0, 0.1529], ["Cd", "4i", 0.4581, 0, 0.1897], ["Sb", "4i", 0.1126, 0, 0.9572], ["Sb", "4i", 0.3454, 0, 0.6971], ["Sb", "4i", 0.4193, 0, 0.375]], "relaxed_in": "r²SCAN+rVV10", "starting_structure": "a measured one from the Crystallography Open Database"}, "ground_state": {"method": "r²SCAN+rVV10", "program": "our DFT code", "energy_above_hull_meV_per_atom": 0, "magnetic_order": "none"}, "notes_on_the_results": {"notes": ["The remaining notes are on the crystal's structure and ground state.", "In r²SCAN+rVV10, a gap as narrow as this crystal's is often half the real one, or less."]}, "run_times": {"this_property": ["Our DFT code, r²SCAN+rVV10 single point with Bader charges (14 atoms, 80 k-points): 18 s on 16 vCPUs (AMD EPYC)."]}}